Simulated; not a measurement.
{"formula": "FrGdMo2O8", "space_group": "P2/c", "property": "Mössbauer parameters", "of": {"nucleus": "155Gd"}, "method": {"name": "r²SCAN", "program": "dft", "known_error": "In our tests its isomer shifts missed 17 measured ones by 0.02 mm/s on average, of a range of 0.7."}, "notes": ["The parameters are for atoms at rest. Velocities are for the γ ray of 86.5 keV. They are calculated without the U, on the structure and in the magnetic order that r²SCAN+U gave. The coupling is eQVzz, for the ground level's tabulated quadrupole moment Q of +1270 mb (Stone, IAEA, INDC(NDS)-0833, 2021).", "The isomer shift is against a source in SmPd₃, from the density at the nucleus by a straight line that is fitted to the measured shifts of 17 sites. Thirteen of those sites are in closely related silicides, and none is in an oxide. In our tests on three metals, Vzz was 0.4 to 1.6 times the measured one.", "Spin–orbit coupling is left out, which can move the gradients at and beside Gd. In our tests it moved some heavy elements' by next to nothing, and Bi's in Bi₂Se₃ by over half.", "The gradients are those of the magnetic state, whose order, uneven filling of the orbitals or slight distortion can give a site a gradient or an asymmetry that the structure's symmetry forbids.", "The remaining notes are on the crystal's structure and ground state.", "Nearly all the compounds of Fr from which the hull is built are copies of like elements' compounds, so a missing competing phase is likelier than usual.", "In our tests on oxides, the gap in r²SCAN with a U missed measured ones by 0.5 eV on average, and was about as often too wide as too narrow.", "r²SCAN+U can choose the wrong magnetic order, or give one to a crystal that really has none."], "caution": "The crystal's structure or ground state is in some doubt; see the notes after the results.", "structure": {"cell": {"a": 9.801, "b": 5.079, "c": 8.128, "beta": 92.39}, "sites": [["Fr", "2e", 0, 0.0503, 0.25], ["Gd", "2f", 0.5, 0.9989, 0.25], ["Mo", "4g", 0.3072, 0.4779, 0.4901], ["O", "4g", 0.145, 0.3912, 0.9799], ["O", "4g", 0.3174, 0.2622, 0.3186], ["O", "4g", 0.3173, 0.2662, 0.6643], ["O", "4g", 0.4323, 0.2528, 0.9967]], "relaxed_in": "r²SCAN+U (U = 2.7 eV on Mo)", "starting_structure": "a guess, made by putting other elements into another crystal's structure, with its cell estimated from like compounds, by learned potentials and a fit to DFT's volumes"}, "values": {"sites": {"Gd": {"isomer_shift_mm_per_s": 0.57, "quadrupole_coupling_mm_per_s": -5.89, "Vzz_1e21_V_per_m2": -13.4, "asymmetry": 0.06, "Vzz_axis": "along a"}}}, "ground_state": {"method": "r²SCAN+U", "program": "dft", "energy_above_hull_meV_per_atom": 0, "magnetic_order": "antiferromagnetic", "kind_of_order_is_decided_in_this_method": false}, "notes_on_the_results": {"notes": ["No hyperfine field is given, since in our tests at Eu and Gd its contact part was 3 to 8 times the whole measured field.", "The remaining notes are on the crystal's structure and ground state.", "The magnetic order is undecided, since the lowest states are too close to rank with confidence."]}, "run_times": {"this_property": ["r²SCAN single point (24 atoms, 24 k-points, spin-polarised): 2.0 min on 4 vCPUs (Intel Xeon).", "r²SCAN single point (24 atoms, 96 k-points, spin-polarised): 1.7 min on 16 vCPUs (Intel Xeon).", "r²SCAN single point with electric field gradients (24 atoms, 96 k-points, spin-polarised): 2.9 min on 16 vCPUs (Intel Xeon).", "Together these used 81 vCPU-minutes."]}}